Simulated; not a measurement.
{"formula": "CsSr4(BO3)3", "space_group": "Ama2", "property": "relaxed structure and formation energy", "method": {"name": "r²SCAN", "program": "dft", "known_error": "On oxides and halides in our tests, it missed measured formation enthalpies by 0.07 eV per atom and volumes by 1% on average. Its competing phases and elements may have used any of our builds. Put on one zero, their energies agreed within 0.13 meV per atom in nine of ten, but about one magnetic run in fifty ended in another state."}, "notes": ["A learned potential took the relaxation's first steps, and DFT finished it. No distortion of lower symmetry was looked for, except any that an order of spins or orbitals brings, so the crystal may be unstable against one.", "The hull is built from a list of measured and predicted phases of these elements, in the same method. Most of those were relaxed by a learned potential and then loosely by DFT, which in a few left the potential's cell as it was.", "A label such as Sr1 counts that element's sites, in the structure's order.", "The formation energy is relative to bcc Cs, fcc Sr (ferromagnetic in r²SCAN, unlike the real metal; the moments lower that metal by about 8 meV per Sr atom), α-rhombohedral B and O₂ molecules.", "Our list of phases has no other structure of this formula, so none was compared.", "The gap in r²SCAN is typically 20 to 30% too narrow, by our tests."], "structure": {"cell": {"a": 11.066, "b": 12.274, "c": 6.943}, "sites": [["Cs", "4b", 0.25, 0.0831, 0.0045], ["Sr", "4a", 0, 0, 0.4838], ["Sr", "4b", 0.25, 0.3513, 0.2608], ["Sr", "8c", 0.03, 0.2863, 0.6309], ["B", "4a", 0, 0, 0.9165], ["B", "4b", 0.25, 0.1254, 0.4512], ["B", "4b", 0.25, 0.3305, 0.8433], ["O", "4a", 0, 0, 0.1145], ["O", "4b", 0.25, 0.0383, 0.5727], ["O", "4b", 0.25, 0.3464, 0.6479], ["O", "8c", 0.0264, 0.4046, 0.3169], ["O", "8c", 0.1414, 0.1704, 0.382], ["O", "8c", 0.1414, 0.3167, 0.9432]], "relaxed_in": "r²SCAN", "before_relaxation": {"source": "a guess, made by putting other elements into another crystal's structure, and relaxing or resizing it with learned potentials", "space_group": "Ama2", "cell": {"a": 11.062, "b": 12.26, "c": 6.938}, "sites": [["Cs", "4b", 0.25, 0.0838, 0], ["Sr", "4a", 0, 0, 0.4837], ["Sr", "4b", 0.25, 0.3511, 0.2605], ["Sr", "8c", 0.0302, 0.2857, 0.6311], ["B", "4a", 0, 0, 0.9164], ["B", "4b", 0.25, 0.1244, 0.4501], ["B", "4b", 0.25, 0.3302, 0.8439], ["O", "4a", 0, 0, 0.1147], ["O", "4b", 0.25, 0.0365, 0.5703], ["O", "4b", 0.25, 0.3459, 0.6484], ["O", "8c", 0.0263, 0.4044, 0.3167], ["O", "8c", 0.1413, 0.1699, 0.3821], ["O", "8c", 0.1414, 0.3162, 0.9435]]}}, "values": {"formation_energy_eV_per_atom": -2.973, "energy_above_hull_meV_per_atom": 0, "cohesive_energy_eV_per_atom": 6.03, "band_gap_eV": 5.34, "gap_is_direct": true, "least_direct_gap_eV": 5.34, "density_g_per_cm3": 4.65, "volume_Å3_per_atom": 13.87, "magnetic_order": "none", "dimensions_of_bonding": 3, "is_polar": true, "nearest_neighbours_Å": {"B–O": 1.36, "Sr–O": 2.52, "Cs–B": 3.01}, "neighbours": {"Cs": "4 B (2 at 3.01, 1 at 3.14 and 1 at 3.24 Å), 10 O at 3.05 to 3.33 Å and 1 Sr at 3.31 Å [2 more O at 3.55 Å]", "Sr1": "9 O at 2.56 to 2.87 Å", "Sr2": "8 O at 2.55 to 2.69 Å and 1 Cs at 3.31 Å", "Sr3": "8 O at 2.52 to 2.75 Å", "B1": "3 O (1 at 1.37 and 2 at 1.39 Å) and 2 Cs at 3.01 Å", "B2 and B3": "3 O at 1.36 to 1.41 Å and 1 Cs at 3.14 to 3.24 Å", "O1": "1 B at 1.37 Å, 3 Sr (1 at 2.56 and 2 at 2.65 Å) and 2 Cs at 3.05 Å", "O2": "1 B at 1.36 Å, 3 Sr (1 at 2.64 and 2 at 2.87 Å) and 1 Cs at 3.05 Å", "O3": "1 B at 1.37 Å, 3 Sr (2 at 2.55 and 1 at 2.69 Å) and 1 Cs at 3.07 Å", "O4, O5 and O6": "1 B at 1.39 to 1.41 Å, 4 Sr at 2.52 to 2.76 Å and 1 Cs at 3.08 to 3.33 Å"}, "shortest_distances_of_other_pairs_Å": {"Sr–B": 2.9, "Sr–Sr": 3.61}, "lowest_mixture_of_other_formulas": [{"formula": "Sr3(BO3)2", "space_group": "R-3c", "share_of_atoms": 0.863, "formation_energy_eV_per_atom": -3.097, "structure_is_from": "the Materials Project"}, {"formula": "Cs3BO3", "space_group": "Cmcm", "share_of_atoms": 0.137, "formation_energy_eV_per_atom": -2.049, "structure_is_from": "our own calculations"}], "energy_above_that_mixture_meV_per_atom": -20}, "notes_on_the_results": {"notes": ["Through its 9 O, Sr1 shares faces with 6 Sr, edges with 3 B, and corners with 6 Sr and 3 B. Through their 8 O, Sr2 and Sr3 each share faces with 6 Sr, edges with 2 B, and corners with 4 Sr and 4 B. Through its 3 O, each B shares edges with 3 Sr, and corners with 5 Sr. That count leaves out Cs.", "The relaxed crystal is itself among the listed phases, one built by analogy with a form of KSr₄B₃O₉.", "No moments survive from a start with parallel spins.", "The band gap is direct, at Γ."]}, "run_times": {"relaxation_and_ground_state": ["The learned potential PET-MAD, first guess at the structure, which DFT may not use (34 atoms): 16 s on 4 vCPUs (Intel Xeon).", "r²SCAN single point (34 atoms, 24 k-points, spin-polarised): 40 s on 4 vCPUs (Intel Xeon).", "r²SCAN single point (34 atoms, 108 k-points): 32 s on 16 vCPUs (Intel Xeon).", "r²SCAN relaxation (34 atoms, 24 k-points, 5 steps): 16 s on 16 vCPUs (Intel Xeon).", "r²SCAN single point with band energies, 2 runs (34 atoms, 24 k-points): 19 s (bands at 28 k-points) and 22 s (bands at 49 k-points) on 16 vCPUs (Intel Xeon).", "Together these used 27 vCPU-minutes."]}}